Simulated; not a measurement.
{"formula": "ZnSnO3", "space_group": "R-3", "property": "point defect", "of": {"defect": "Li on Zn's site"}, "method": {"name": "HSE06 supercell at one k-point, with the atoms held where r²SCAN left them after a search in PBEsol, and corrected for its size", "program": "VASP 6.6.1, with our DFT code for the band gap and the permittivities, and pydefect 0.10.1 for the correction", "known_error": "Only two deep acceptors' levels were checked, which were 0.06 and 0.13 eV deeper than measured; it binds localised holes less deeply than our study in r²SCAN, by up to 2 eV in the widest gaps."}, "notes": ["Charges from +1 to −1 were calculated, in a supercell of 80 atoms whose images lie 10.6 Å apart. There, at one mean-value k-point, away from Γ, VASP relaxed ten defect structures with PBEsol, and then, with r²SCAN, the best at each charge that the defect held. A relaxation stops, often at its first step in the second functional, once it is predicted to gain under 4 meV more in the first or 8 meV in the second, and that gain is counted. One that runs out of steps may have up to 50 meV left. The size correction (after Kumagai and Oba) uses a static permittivity of 11.8 to 17.7 by axis.", "VASP then ran HSE06 on three of the defect's structures and on the perfect cell, with the atoms held. Those are the states that were stable in r²SCAN or might become so, and the hybrid hasn't tested any other charge. The valence-band top is the perfect cell's highest level, moved by r²SCAN's step from its k-point to the true top, and the gap of 3.4 eV is HSE06's by our DFT code. These values leave out spin–orbit coupling, which hardly changes the ground state's gap.", "Only the nearest neighbours are listed, so longer bonds may be left out.", "The remaining notes are on the crystal's structure and ground state.", "A real form can lie above another if it is made at high pressure or temperature. DFT can also misrank two forms, as r²SCAN puts rutile above anatase, and hcp Co above bcc.", "The gap of an oxide of Zn, Cd, In or tetravalent Sn in r²SCAN is often half the real one."], "caution": "Some of these results are doubtful; see the notes after them.", "values": {"host_band_gap_eV": 3.35, "stable_charges": [0, -1], "further_charges_may_be_stable": true, "transition_levels": [{"charges": "0/-1", "above_valence_band_eV": 0.64, "below_conduction_band_eV": 2.71}]}, "structure": {"cell": {"a": 5.3, "c": 14.058}, "sites": [["Zn", "6c", 0, 0, 0.1351], ["Sn", "6c", 0, 0, 0.3503], ["O", "18f", 0.0074, 0.3061, 0.2519]], "relaxed_in": "r²SCAN", "starting_structure": "a calculated one from the Materials Project"}, "ground_state": {"method": "r²SCAN", "program": "our DFT code", "energy_above_hull_meV_per_atom": 55, "magnetic_order": "none"}, "notes_on_the_results": {"notes": ["As the Fermi level rises through the gap, the defect's charge goes from 0 to −1. (0/−1) lies 0.64 eV above the valence-band top and 2.71 eV below the conduction-band bottom. No positive state was found to be stable in the gap (but no starting structure put a second hole into the first one's distortion).", "Counting from the valence-band top, the study from r²SCAN's energies, in the same gap, has (0/−1) at 0.82 eV. That study's energy at a charge of 0 isn't plain r²SCAN's, whose self-interaction tends to spread a carrier. The trapped hole's energy is taken from its orbital, as calculated in the same structure without that carrier.", "At a charge of −1, it has 6 O at 2.03 to 2.37 Å, where Zn had 6 O at 2.03 to 2.29 Å. At a charge of 0, with one unpaired electron and 74% of the atoms' spin on one O, it has 6 O at 2.01 to 2.36 Å, where Zn had 6 O at 2.03 to 2.29 Å.", "At a charge of +1, HSE06 leaves a force of 1.4 eV/Å, net of any in the perfect cell, on an atom of a localised state that misses being stable by 0.17 eV, so that state might gain up to some tenths of an eV by relaxing. With self-interaction taken out, the study in r²SCAN traps a hole 0.82 eV from the valence-band top, at a charge of 0. Methods can differ by half an eV or more on such a carrier, even on one structure.", "HSE06 often makes so wide a gap too narrow, by a few tenths of an eV or, in the widest, by over 2 eV, so levels may lie further from one edge or both than is given, and one just inside the true gap may be missed.", "The remaining notes are on the crystal's structure and ground state.", "Another structure of this formula, one from the Materials Project in space group R3c, lies 23 meV per atom below the crystal."]}, "run_times": {"this_property": ["Our DFT code, r²SCAN single point (10 atoms, 98 k-points): 5 s on 4 vCPUs (AMD EPYC).", "Our DFT code, HSE06 single point with band energies (10 atoms, 98 k-points, bands at 1 k-point): 27 s on 16 vCPUs (AMD EPYC).", "Our DFT code, r²SCAN single point with band energies (10 atoms, 196 k-points, bands at 4 k-points): 8 s on 4 vCPUs (AMD EPYC).", "Our DFT code, r²SCAN DFPT Γ-point phonons, permittivity and Born charges with their ground state (10 atoms, 5×5×5 k-mesh, further k-points of its own for the field's response): 19 s on 16 vCPUs (AMD EPYC).", "pydefect, finite-size charge corrections, 16 runs: 2 to 3 s each on 4 vCPUs, summing to 38 s.", "Its runs, timed or not, include those on the perfect crystal, and the semilocal search for the defect's structures."]}}